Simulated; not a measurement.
{"formula": "Au5Ga", "space_group": "P2_1/m", "property": "relaxed structure and formation energy", "method": {"name": "r²SCAN", "program": "dft", "known_error": "On alloys and other crystals with few anions or none in our tests, it missed measured formation enthalpies by 0.05 eV per atom and volumes by 1.5% on average. Its competing phases and elements may have used any of our builds. Put on one zero, their energies agreed within 0.13 meV per atom in nine of ten, but about one magnetic run in fifty ended in another state."}, "notes": ["A learned potential took the relaxation's first steps, and DFT finished it. No distortion of lower symmetry was looked for, except any that an order of spins or orbitals brings, so the crystal may be unstable against one.", "The values with spin–orbit coupling rest on a further run, with no atom moved. All the others leave it out.", "The hull is built from a list of measured and predicted phases of these elements, in the same method. Most of those were relaxed by a learned potential and then loosely by DFT, which in a few left the potential's cell as it was.", "In our tests the cohesive energies of 22 transition metals missed by 0.4 eV per atom on average, and a compound carries its elements' errors in proportion.", "The states at the Fermi level are averaged over about 0.1 eV.", "A label such as Au1 counts that element's sites, in the structure's order.", "The formation energy is relative to fcc Au and α-Ga.", "Our list of phases has no other structure of this formula, so none was compared."], "caution": "Some of these results are doubtful; see the notes after them.", "values": {"formation_energy_eV_per_atom": -0.035, "energy_above_hull_meV_per_atom": 43, "cohesive_energy_eV_per_atom": 3.36, "band_gap_eV": 0.0, "states_at_fermi_level_per_eV_per_atom": 0.25, "unenhanced_sommerfeld_coefficient_mJ_per_K2_per_mol_of_atoms": 0.59, "density_g_per_cm3": 16.66, "volume_Å3_per_atom": 17.51, "magnetic_order": "none", "formation_energy_with_spin_orbit_eV_per_atom": -0.035, "band_gap_with_spin_orbit_eV": 0.0, "states_at_fermi_level_with_spin_orbit_per_eV_per_atom": 0.26, "dimensions_of_bonding": 3, "is_polar": false, "nearest_neighbours_Å": {"Au–Ga": 2.61}, "neighbours": {"Au1": "2 Ga at 2.61 and 3.18 Å and 10 Au at 2.82 to 3.12 Å [cuboctahedron]", "Au2": "2 Ga at 2.70 and 2.87 Å and 9 Au at 2.79 to 3.12 Å", "Au3": "3 Ga (1 at 2.70, 1 at 2.99 and 1 at 3.33 Å) and 9 Au at 2.82 to 3.13 Å", "Ga": "12 Au at 2.61 to 3.33 Å [cuboctahedron]"}, "lowest_mixture_of_other_formulas": [{"formula": "Au", "share_of_atoms": 0.583}, {"formula": "Au3Ga2", "space_group": "Pnma", "share_of_atoms": 0.417, "formation_energy_eV_per_atom": -0.187, "structure_is_from": "Alexandria"}], "energy_above_that_mixture_meV_per_atom": 43}, "structure": {"cell": {"a": 4.791, "b": 8.943, "c": 5.21, "beta": 109.68}, "sites": [["Au", "2e", 0.0767, 0.25, 0.3358], ["Au", "4f", 0.0305, 0.5923, 0.2237], ["Au", "4f", 0.4633, 0.5828, 0.7519], ["Ga", "2e", 0.5012, 0.25, 0.8066]], "relaxed_in": "r²SCAN", "before_relaxation": {"source": "a calculated one from the Alexandria database", "space_group": "P2_1/m", "cell": {"a": 4.978, "b": 8.994, "c": 5.155, "beta": 110.72}, "sites": [["Au", "2e", 0.0512, 0.25, 0.3104], ["Au", "4f", 0.0163, 0.5897, 0.2307], ["Au", "4f", 0.4781, 0.5838, 0.7515], ["Ga", "2e", 0.5118, 0.25, 0.785]]}}, "notes_on_the_results": {"notes": ["In a separate calculation of its elastic constants at 0 K, a strain lowered the structure's energy, so it came out mechanically unstable. These values are for it undistorted.", "No lower state came from starting with parallel spins."]}, "run_times": {"relaxation_and_ground_state": ["The learned potential PET-MAD, first guess at the structure, which DFT may not use (12 atoms): 20 s on 4 vCPUs (AMD EPYC).", "r²SCAN single point, 2 runs (12 atoms): 17 s (144 k-points, light settings) and 19 s (48 k-points, spin-polarised) on 4 vCPUs (Intel Xeon).", "r²SCAN single point, 3 runs (12 atoms): from 8 s (144 k-points, spin-polarised, light settings) to 14 s (450 k-points) on 16 vCPUs (AMD EPYC), summing to 33 s.", "r²SCAN relaxation, 2 runs (12 atoms): 12 s (180 k-points, 7 steps) and 32 s (450 k-points, 6 steps) on 16 vCPUs (AMD EPYC).", "r²SCAN single point with band energies (12 atoms, 224 k-points, bands at 318 k-points): 25 s on 16 vCPUs (AMD EPYC).", "r²SCAN single point with density of states (12 atoms, 90 k-points, 720-point k-mesh for the density of states): 16 s on 16 vCPUs (AMD EPYC).", "r²SCAN+SOC single point with density of states (12 atoms, 90 k-points, 720-point k-mesh for the density of states): 66 s on 16 vCPUs (Intel Xeon).", "Together these used 53 vCPU-minutes."]}}